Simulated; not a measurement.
{"formula": "Ho3(SeO3)4F", "space_group": "P6_3mc", "property": "band gap under pressure", "method": {"name": "r²SCAN, from cells of slightly less and more volume with the shape and atoms relaxed, at 0 K", "program": "our DFT code", "known_error": "In our tests of r²SCAN on nine mostly stiff crystals without moments, the gap's dE/d ln V was on average 1.0 eV from the measured one and its dE/dP 7 meV per GPa, though a soft crystal's error per GPa can be many times that; none of those tests used our PAW files with 4f in the core."}, "notes": ["With 4f held in the core, the band edges are those of the other electrons, and the real crystal may have a 4f level between them.", "The remaining notes are on the crystal's structure and ground state.", "Ho is calculated as trivalent, with its 4f electrons held in the core, so their moment and levels are left out. Its PAW file is pslibrary's, regenerated with an added f projector that was set by agreement with VASP.", "The gap in r²SCAN is usually too narrow, but the 4f levels that are left out, above all Pr's and Tb's, can really lie inside a wide gap, and make the real one narrower still."], "values": {"gap_slope_with_pressure_meV_per_GPa": -39.4, "gap_slope_with_log_volume_eV": 2.31, "least_direct_gap_slope_with_log_volume_eV": 2.27, "hydrostatic_bulk_modulus_GPa": 58.6}, "structure": {"cell": {"a": 10.316, "c": 6.732}, "sites": [["Ho", "6c", 0.4616, 0.5384, 0], ["Se", "2b", "1/3", "2/3", 0.4367], ["Se", "6c", 0.1551, 0.8449, 0.7702], ["O", "6c", 0.1843, 0.8157, 0.0103], ["O", "6c", 0.4188, 0.5812, 0.3223], ["O", "12d", 0.0809, 0.4163, 0.6967], ["F", "2b", "1/3", "2/3", 0.9509]], "relaxed_in": "r²SCAN", "starting_structure": "a calculated one from the Materials Project"}, "ground_state": {"method": "r²SCAN", "program": "our DFT code", "energy_above_hull_meV_per_atom": 0, "band_gap_eV": 4.33, "magnetic_order_without_4f_moments": "none"}, "notes_on_the_results": {"notes": ["With 2% less and more volume (steps of 0.02 in ln V), and the shape and atoms relaxed, the pressure changes by +1.23 and −1.12 GPa, which is a bulk modulus of 58.6 GPa. Each 1% of volume changes a by 0.33% and c by 0.33%.", "The r²SCAN gap changes by −48 meV when squeezed and by +44 meV when stretched, so dE/d ln V is 2.31 eV and dE/dP is −39.4 meV per GPa.", "The least direct gap changes by −46 meV when squeezed and by +44 meV when stretched, so its dE/d ln V is 2.27 eV and its dE/dP is −38.7 meV per GPa."]}, "run_times": {"this_property": ["Our DFT code, r²SCAN relaxation in a fixed cell, 5 runs (40 atoms, 96 k-points): from 45 s (3 steps) to 2.0 min (1 step) on 16 vCPUs, summing to 6.8 min.", "Our DFT code, r²SCAN single point with band energies, 3 runs (40 atoms, 36 k-points, bands at 29 k-points): 32 to 36 s each on 16 vCPUs (AMD EPYC), summing to 1.7 min.", "Together these used 2.3 vCPU-hours."]}}